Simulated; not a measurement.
{"formula": "NaGeTaO5", "space_group": "C2/c", "property": "electric field gradients and quadrupole couplings", "method": {"name": "r²SCAN", "program": "dft", "known_error": "In our tests on 74 crystals, 83 quadrupole couplings of various elements lay typically 10% from the measured ones, and within 25% four times in five, though small ones can be far off."}, "notes": ["The gradients are for atoms at rest. Vzz is the tensor's principal value of largest size. A coupling is the size of eQVzz/h, for the isotope's tabulated quadrupole moment Q (Stone, IAEA, INDC(NDS)-0833, 2021). A site's number counts its element's sites in the structure's order.", "Spin–orbit coupling is left out, which can move the gradients at and beside Ta. In our tests it moved some heavy elements' by next to nothing, and Bi's in Bi₂Se₃ by over half.", "The remaining notes are on the crystal's structure and ground state.", "In a wide-gap oxide of Ti, V, Nb, Ta, Mo or W, the gap in r²SCAN is typically 0 to 15% below the measured edge of absorption, by our tests."], "caution": "Some of these results are doubtful; see the notes after them.", "values": {"sites": {"Na": {"Vzz_1e21_V_per_m2": 1.28, "asymmetry": 0.51, "Vzz_axis": "at 90° to its shortest bond (to O)", "isotope": "23Na", "quadrupole_coupling_size_MHz": 3.22, "highest_NQR_line_MHz": 1.68}, "Ge": {"Vzz_1e21_V_per_m2": -1.91, "asymmetry": 0.76, "isotope": "73Ge", "quadrupole_coupling_size_MHz": 9.07, "highest_NQR_line_MHz": 1.44}, "Ta": {"Vzz_1e21_V_per_m2": -19.3, "asymmetry": 0.6, "isotope": "181Ta", "quadrupole_coupling_size_MHz": 1480, "highest_NQR_line_MHz": 305}, "O1": {"Vzz_1e21_V_per_m2": -1.01, "asymmetry": 0.88, "isotope": "17O", "quadrupole_coupling_size_MHz": 0.627, "highest_NQR_line_MHz": 0.169}, "O2": {"Vzz_1e21_V_per_m2": 9.05, "asymmetry": 0.12, "isotope": "17O", "quadrupole_coupling_size_MHz": 5.6, "highest_NQR_line_MHz": 1.68}, "O3": {"Vzz_1e21_V_per_m2": 8.86, "asymmetry": 0.13, "isotope": "17O", "quadrupole_coupling_size_MHz": 5.48, "highest_NQR_line_MHz": 1.64}}}, "structure": {"cell": {"a": 6.855, "b": 8.912, "c": 7.413, "beta": 114.88}, "sites": [["Na", "4e", 0, 0.3263, 0.25], ["Ge", "4e", 0, 0.6821, 0.25], ["Ta", "4a", 0, 0, 0], ["O", "4e", 0, 0.0665, 0.25], ["O", "8f", 0.0972, 0.206, 0.6116], ["O", "8f", 0.1957, 0.4393, 0.9108]], "relaxed_in": "r²SCAN", "starting_structure": "a measured one from the Crystallography Open Database"}, "ground_state": {"method": "r²SCAN", "program": "dft", "energy_above_hull_meV_per_atom": 0, "magnetic_order": "none"}, "notes_on_the_results": {"notes": ["Where the asymmetry is near 1, Vzz's sign and axis say little.", "The remaining notes are on the crystal's structure and ground state.", "The crystal's relaxation began in space group P2_1/c with 32 atoms in the primitive cell, and ended within 0.03 Å of the higher symmetry of space group C2/c."]}, "run_times": {"this_property": ["r²SCAN single point with electric field gradients (16 atoms, 180 k-points): 7 s on 16 vCPUs (AMD EPYC)."]}}